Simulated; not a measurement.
{"series": "Core levels of the products of the adsorption of the compounds MF3 on Si₀.₅Ge₀.₅(100)-(2×1), with one Cl on each dimer atom", "what_changes": "the central atom M", "about": "These values are gathered from the members' own records, and the series may have further members that aren't given here. A pair of members is compared in the methods that have both. The methods disagree on it if two put it in opposite orders, each by more than any stated margin, and it's otherwise too close to tell if one is within that margin. Signs are counted likewise. A percentage is null where the mean size is within the margin. Agreement between methods doesn't show that they're right.", "quantities": [{"quantity": "F 1s binding energy from the clean face's vacuum level, in eV", "methods_and_checks": ["Plane-wave PAW DFT in VASP 6.6.1, as the difference of total energies with and without a core hole, corrected on a surface for the hole's periodic images. Each functional takes the same structure, which r²SCAN+rVV10 in our DFT code relaxed, mostly from a learned potential's proposal. Each element's binding energies are tied to one measured line, so the functionals' agreement on their size shows little, and it's their changes between members that test them. The runs have a frozen core, and on our test molecules r²SCAN's 2p shifts of Al, Si, P and S were on average 6 to 7% larger than all-electron PySCF's, by up to 0.6 eV, and some metals' were off by as large a share or more. A small shift whose initial- and final-state parts nearly cancel can be off by a larger one. A member with unlike atoms of an element gives the sort that its note names. Unless the quantity names an element, that atom can be of another element from one member to the next, as the one that binds comes first. Outside metals each face has its own zero, its vacuum level, so a change of binding energy between faces includes that of their potentials, and spectra wouldn't show it as it stands. Members can differ in their site and coverage, and their own records have the known errors."], "members": [{"member": "NF3", "note": "1s of F, bonded to Si of the surface", "r²SCAN": 691.55, "HSE06": 691.49, "PBEsol": 691.38}, {"member": "ClF3", "note": "1s of F, bonded to Si of the surface", "r²SCAN": 691.9, "HSE06": 691.81, "PBEsol": 691.75}], "agreement": {"margin": 0.1, "all methods": {"on_each_member's_sign": {"agree": 2, "disagree": 0}, "on_each_pair's_order": {"agree": 1, "disagree": 0}}, "HSE06 against r²SCAN": {"on_each_member's_sign": {"agree": 2, "disagree": 0}, "on_each_pair's_order": {"agree": 1, "disagree": 0}, "mean_difference": -0.075, "mean_absolute_difference_as_percent_of_the_mean_size": 0.0, "mean_absolute_difference_in_changes_between_members_as_percent_of_their_mean_size": 8.6}, "PBEsol against r²SCAN": {"on_each_member's_sign": {"agree": 2, "disagree": 0}, "on_each_pair's_order": {"agree": 1, "disagree": 0}, "mean_difference": -0.16, "mean_absolute_difference_as_percent_of_the_mean_size": 0.0, "mean_absolute_difference_in_changes_between_members_as_percent_of_their_mean_size": 5.7}}}, {"quantity": "shift of the named atom's line from the free molecule's, in eV", "methods_and_checks": ["Plane-wave PAW DFT in VASP 6.6.1, as the difference of total energies with and without a core hole, corrected on a surface for the hole's periodic images. Each functional takes the same structure, which r²SCAN+rVV10 in our DFT code relaxed, mostly from a learned potential's proposal. Each element's binding energies are tied to one measured line, so the functionals' agreement on their size shows little, and it's their changes between members that test them. The runs have a frozen core, and on our test molecules r²SCAN's 2p shifts of Al, Si, P and S were on average 6 to 7% larger than all-electron PySCF's, by up to 0.6 eV, and some metals' were off by as large a share or more. A small shift whose initial- and final-state parts nearly cancel can be off by a larger one. A member with unlike atoms of an element gives the sort that its note names. Unless the quantity names an element, that atom can be of another element from one member to the next, as the one that binds comes first. Outside metals each face has its own zero, its vacuum level, so a change of binding energy between faces includes that of their potentials, and spectra wouldn't show it as it stands. Members can differ in their site and coverage, and their own records have the known errors."], "members": [{"member": "NF3", "note": "1s of F, bonded to Si of the surface; counted from free NF3's F bonded to N", "r²SCAN": -3.24, "HSE06": -3.37, "PBEsol": -3.39}, {"member": "ClF3", "note": "2p3/2 of Cl, bonded to Si of the surface; counted from free ClF3's Cl bonded to 3 F", "r²SCAN": -7.4, "HSE06": -7.73, "PBEsol": -7.29}], "agreement": {"margin": 0.1, "all methods": {"on_each_member's_sign": {"agree": 2, "disagree": 0}, "on_each_pair's_order": {"agree": 1, "disagree": 0}}, "HSE06 against r²SCAN": {"on_each_member's_sign": {"agree": 2, "disagree": 0}, "on_each_pair's_order": {"agree": 1, "disagree": 0}, "mean_difference": -0.23, "mean_absolute_difference_as_percent_of_the_mean_size": 4.3, "mean_absolute_difference_in_changes_between_members_as_percent_of_their_mean_size": 4.8}, "PBEsol against r²SCAN": {"on_each_member's_sign": {"agree": 2, "disagree": 0}, "on_each_pair's_order": {"agree": 1, "disagree": 0}, "mean_difference": -0.02, "mean_absolute_difference_as_percent_of_the_mean_size": 2.4, "mean_absolute_difference_in_changes_between_members_as_percent_of_their_mean_size": 6.3}}}, {"quantity": "shift from the substrate's own line, of a surface atom that the species has changed, in eV", "methods_and_checks": ["Plane-wave PAW DFT in VASP 6.6.1, as the difference of total energies with and without a core hole, corrected on a surface for the hole's periodic images. Each functional takes the same structure, which r²SCAN+rVV10 in our DFT code relaxed, mostly from a learned potential's proposal. Each element's binding energies are tied to one measured line, so the functionals' agreement on their size shows little, and it's their changes between members that test them. The runs have a frozen core, and on our test molecules r²SCAN's 2p shifts of Al, Si, P and S were on average 6 to 7% larger than all-electron PySCF's, by up to 0.6 eV, and some metals' were off by as large a share or more. A small shift whose initial- and final-state parts nearly cancel can be off by a larger one. A member with unlike atoms of an element gives the sort that its note names. Unless the quantity names an element, that atom can be of another element from one member to the next, as the one that binds comes first. Outside metals each face has its own zero, its vacuum level, so a change of binding energy between faces includes that of their potentials, and spectra wouldn't show it as it stands. Members can differ in their site and coverage, and their own records have the known errors."], "members": [{"member": "NF3", "note": "3d5/2 of surface Ge bonded to Cl and Si, and to F and N of the species", "r²SCAN": 1.76, "HSE06": 1.8, "PBEsol": 1.59}, {"member": "ClF3", "note": "2p3/2 of surface Si bonded to Cl and Ge, and to F and Cl of the species", "r²SCAN": 2.85, "HSE06": 2.83, "PBEsol": 2.57}], "agreement": {"margin": 0.1, "all methods": {"on_each_member's_sign": {"agree": 2, "disagree": 0}, "on_each_pair's_order": {"agree": 1, "disagree": 0}}, "HSE06 against r²SCAN": {"on_each_member's_sign": {"agree": 2, "disagree": 0}, "on_each_pair's_order": {"agree": 1, "disagree": 0}, "mean_difference": 0.01, "mean_absolute_difference_as_percent_of_the_mean_size": 1.3, "mean_absolute_difference_in_changes_between_members_as_percent_of_their_mean_size": 5.5}, "PBEsol against r²SCAN": {"on_each_member's_sign": {"agree": 2, "disagree": 0}, "on_each_pair's_order": {"agree": 1, "disagree": 0}, "mean_difference": -0.225, "mean_absolute_difference_as_percent_of_the_mean_size": 9.8, "mean_absolute_difference_in_changes_between_members_as_percent_of_their_mean_size": 10.1}}}]}